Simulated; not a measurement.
{"formula": "K3Y2PuO6", "space_group": "C2/m", "property": "refractive index and optical absorption", "method": {"name": "r²SCAN by independent particles, moved to HSE06's gap, without excitons, local fields, phonons or spin–orbit coupling", "program": "dft", "known_error": "We have no test on magnets, and in our tests on 54 other crystals with direct gaps over 1.2 eV, it missed the refractive index measured below the gap by 3% on average."}, "notes": ["Spin–orbit coupling, which is left out, splits a partly filled f shell, and may change the gap and this spectrum markedly.", "The onsets share the error of HSE06's gap. We have no test on such magnets, and in our tests on four magnetic dioxides of actinides HSE06 missed the measured gap by 0.3 eV on average.", "The remaining notes are on the crystal's structure and ground state.", "A partly filled 5f shell has several states in r²SCAN, and a calculation can end in one that is up to 0.1 eV per atom above the lowest, with another gap and another ranking of the magnetic orders.", "r²SCAN puts the filled 5f levels of plutonium too high and the empty ones too low, so the real gap may be much wider than r²SCAN's, as it was by 1.5 to 2 eV in our tests of three dioxides.", "With spin–orbit coupling a gap in r²SCAN is usually too narrow, so it needn't be nearer the real one than the gap without.", "r²SCAN can choose the wrong magnetic order, or give one to a crystal that really has none."], "caution": "Some of these results are doubtful; see the notes after them.", "values": {"refractive_index_at_long_wavelengths": 1.85, "electronic_permittivity": 3.44, "refractive_index_at_589_nm": 1.9, "refractive_index_at_589_nm_by_polarisation": {"nearly perpendicular to the ab plane": 1.81, "at 7° from a": 1.94, "along b": 1.95}, "birefringence_at_long_wavelengths": 0.111, "birefringence_at_589_nm": 0.131, "abbe_number": 20, "onset_of_direct_absorption_at_1_per_μm_eV": 3.08, "onset_above_band_gap_eV": 0.24, "onset_of_direct_absorption_at_10_per_μm_eV": 4.07, "direct_absorption_at_589_nm_per_μm": 0, "efficiency_of_an_ideal_solar_cell_0.5_μm_thick_by_direct_absorption_percent": 4.3}, "structure": {"cell": {"a": 6.054, "b": 10.539, "c": 6.515, "beta": 108}, "sites": [["K", "2a", 0, 0, 0], ["K", "4g", 0, 0.3328, 0], ["Y", "4h", 0, 0.167, 0.5], ["Pu", "2d", 0, 0.5, 0.5], ["O", "4i", 0.2212, 0, 0.6875], ["O", "8j", 0.2327, 0.3288, 0.6878]], "relaxed_in": "r²SCAN", "starting_structure": "a calculated one from the Alexandria database"}, "ground_state": {"method": "r²SCAN", "program": "dft", "energy_above_hull_meV_per_atom": 4, "magnetic_order": "antiferromagnetic"}, "notes_on_the_results": {"notes": ["Every transition is moved up by 1.66 eV, which makes the least direct gap 2.85 eV, as in HSE06. That is also its band gap, to within 0.02 eV.", "The transition across r²SCAN's least direct gap is forbidden or nearly so: its Kane energy 2|p|²/m is under 0.01 eV. No transition at that point up to 3.0 eV higher has a mean Kane energy of 1 eV.", "Some polarisation reaches 1 per μm at 2.91 eV, and at 3.16 eV all of them do, a spread of 0.24 eV. The first polarisation lies perpendicular to the bc plane and the last at 35° from a, 18° apart. In between, the strongest absorption falls back to 0.73 per μm, at 3.02 eV.", "Up to 10 eV, the mean ε₂, smoothed by 0.1 eV, has peaks of 0.94 at 4.1 eV, 2.9 at 7.8 eV and 3.3 at 9.1 eV.", "Sunlight (AM1.5G) offers 2.8 mA/cm² above the band gap of 2.84 eV, of which a film 500 nm thick on a mirror, with no reflection at its front, absorbs 1.9. With only the radiative loss of a perfect absorber with that gap, a film's efficiency would be 4.3%. That is as uncertain as the absorption near the edge.", "The shift exceeds the gap that it corrects, so the strength of the absorption near the edge is uncertain. Where that absorption is strong, the index is uncertain too, even at long wavelengths. In a magnet one shift for all transitions is crude, and those within an ion's own shell, which colour many such crystals, are missing. With Pu, spin–orbit coupling could lower the edge by anything from almost nothing to about 1.2 eV, and no value from this spectrum is corrected for that. If p, d or f levels of Pu form a band edge, spin–orbit coupling mixes them, which can brighten a weak or forbidden transition, though not one that parity forbids, and can shrink the spread between polarisations. r²SCAN misplaces the f levels of Pu, so the transitions from or to them are unreliable.", "The remaining notes are on the crystal's structure and ground state.", "The ground state's moments on plutonium are the spins alone, without the orbital moments that spin–orbit coupling brings. The real moments on plutonium, and their order, may be quite different, or they may vanish."]}, "run_times": {"this_property": ["HSE06 single point with band energies, 2 runs (24 atoms, 18 k-points, bands at 6 k-points, spin-polarised): 9.3 to 10 min each on 16 vCPUs (Intel Xeon).", "PBEsol+U single point, 2 runs (24 atoms, 8 k-points, spin-polarised): 71 to 81 s each on 4 vCPUs (Intel Xeon).", "PBEsol+U search for the lowest filling of the orbitals (24 atoms, 8 k-points, spin-polarised, light settings): 4.5 min on 4 vCPUs (Intel Xeon).", "r²SCAN single point with independent-particle optics, 2 runs (24 atoms, 96 k-points, spin-polarised): 75 s (1 k-point for the optics, 76 empty bands) and 32 min (125 empty bands, k·p interpolation between the k-points) on 16 vCPUs (Intel Xeon).", "Together these used 15 vCPU-hours."]}}